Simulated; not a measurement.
{"formula": "Ni3Cu3Zn", "space_group": "P6_3/m", "property": "electric field gradients and quadrupole couplings", "method": {"name": "r²SCAN", "program": "our DFT code", "known_error": "In our tests on 74 crystals, none a known magnet or with a U, 83 quadrupole couplings lay typically 10% from the measured ones, but small ones can be far off, and in four salts with nearly degenerate d orbitals Fe's Mössbauer splittings were mostly 1.6 to 3 times too large."}, "notes": ["The gradients are for atoms at rest. Vzz is the tensor's principal value of largest size. A coupling is the size of eQVzz/h, for the isotope's tabulated quadrupole moment Q (Stone, IAEA, INDC(NDS)-0833, 2021).", "The gradient at Ni is less sure than the known error says. In our repeats of gradients over 0.3 × 10²¹ V/m² that passed our other checks, our DFT code's and VASP's sizes differed by over a quarter at 17 of 48 sites of Ni and 12 of 44 of Ir, against 4% of all others."], "caution": "Some of these results are doubtful; see the notes after them.", "structure": {"cell": {"a": 6.633, "c": 4.111}, "sites": [["Ni", "6h", 0.0443, 0.2318, 0.25], ["Cu", "6h", 0.4699, 0.3771, 0.25], ["Zn", "2c", "1/3", "2/3", 0.25]], "relaxed_in": "r²SCAN", "starting_structure": "a calculated one from the Alexandria database"}, "values": {"sites": {"Ni": {"Vzz_1e21_V_per_m2": -1.14, "asymmetry": 0.31, "isotope": "61Ni", "quadrupole_coupling_size_MHz": 4.48, "highest_NQR_line_MHz": 2.28}, "Cu": {"Vzz_1e21_V_per_m2": 1.27, "asymmetry": 0.96, "Vzz_axis": "at right angles to c", "isotope": "63Cu", "quadrupole_coupling_size_MHz": 6.76, "highest_NQR_line_MHz": 3.86}, "Zn": {"Vzz_1e21_V_per_m2": 1.25, "asymmetry": 0.05, "isotope": "67Zn", "quadrupole_coupling_size_MHz": 3.68, "highest_NQR_line_MHz": 1.1}}}, "ground_state": {"method": "r²SCAN", "program": "our DFT code", "energy_above_hull_meV_per_atom": 57, "magnetic_order": "antiferromagnetic", "kind_of_order_is_decided_in_this_method": false}, "notes_on_the_results": {"notes": ["At Cu, a coarser mesh of k-points changes the gradient by 6%.", "By Löwdin's projections, Cu's d orbitals hold 9.79 electrons, and dxy + dx²−y² − (dxz + dyz)/2 − dz² is −0.01, with z along the axis of Vzz. These counts move charge from anions to cations, so they compare only between sites with like neighbours, and to about 0.03 electron. A positive imbalance makes Vzz more positive, but uneven p orbitals, which aren't counted, often outweigh it.", "At Ni and Zn, a coarser mesh of k-points may change the gradient by up to a quarter, or by 0.04 × 10²¹ V/m² where it is small.", "The gradients are those of the magnetic state, whose order, uneven filling of the orbitals or slight distortion can give a site a gradient or an asymmetry that the structure's symmetry forbids. Where it makes a site's atoms differ, the largest is given. Vzz runs from +1.22 to +1.27 at Cu and from −1.14 to −1.09 at Ni. An NQR line leaves out the hyperfine field of that order, which would split it.", "Where the asymmetry is near 1, Vzz's sign and axis say little.", "The remaining notes are on the crystal's structure and ground state.", "The magnetic order is undecided, since the lowest states are too close to rank with confidence. DFT often gives a metal weak moments that the real one lacks, so this one's may not be real."]}, "run_times": {"this_property": ["Our DFT code, r²SCAN single point with electric field gradients, 2 runs (28 atoms, spin-polarised): 45 s (160 k-points) and 85 s (324 k-points) on 16 vCPUs (AMD EPYC).", "Our DFT code, r²SCAN single point (28 atoms, 384 k-points, spin-polarised): 2.3 min on 16 vCPUs (AMD EPYC).", "Together these used 71 vCPU-minutes."]}}